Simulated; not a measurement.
{"formula": "Co2(TeO3)F2", "space_group": "Pnma", "property": "magnetic ground state among collinear orders", "method": {"name": "r²SCAN+U (U = 2.3 eV on Co)", "program": "dft", "known_error": "On oxides and halides with a U in our tests, it told rightly whether a magnet has a net moment or is an antiferromagnet in 158 of 184, missed measured ordered moments by 0.3 μB on average, and gave an order to 10 of 11 that really have none. Its competing phases and elements may have used one too. Put on one zero, their energies agreed within 0.13 meV per atom in nine of ten, but about one magnetic run in fifty ended in another state."}, "notes": ["The moments are spins alone, and a site's is that within a sphere whose radius is about 0.4 of its atom's shortest bond.", "A label such as O2 counts that element's sites, in the structure's order.", "The values with spin–orbit coupling rest on a further run, with no atom moved and the spins started along c. All the others leave it out.", "In our tests on oxides, the gap in r²SCAN with a U missed measured ones by 0.5 eV on average, and was about as often too wide as too narrow."], "caution": "Some of these results are doubtful; see the notes after them.", "values": {"magnetic_order": "antiferromagnetic", "kind_of_order_is_decided_in_this_method": true, "net_moment_μB_per_formula_unit": 0.0, "site_moments_μB": {"Co": [2.62, -2.62], "O2": [0.05, -0.05]}, "with_spin_orbit": {"sizes_of_spin_moments_μB": {"Co": 2.61}}, "without_it_on_the_same_k_points": {"sizes_of_spin_moments_μB": {"Co": 2.62}}, "list_of_orders": [{"order": "the ground state's order (spins opposed in none of the Co–Co pairs at 3.18 Å, none at 3.31 Å and all at 3.72 Å)", "energy_meV_per_magnetic_atom": -8.6}, {"order": "spins opposed in all of the Co–Co pairs at 3.18 Å, all at 3.31 Å and none at 3.72 Å", "energy_meV_per_magnetic_atom": -8.3}, {"order": "spins opposed in half of the Co–Co pairs at 3.18 Å, half at 3.31 Å and half at 3.72 Å", "energy_meV_per_magnetic_atom": -7.2}, {"order": "spins opposed in none of the Co–Co pairs at 3.18 Å, all at 3.31 Å and half at 3.72 Å", "energy_meV_per_magnetic_atom": -7.1}, {"order": "parallel spins", "energy_meV_per_magnetic_atom": 0}]}, "structure": {"cell": {"a": 7.444, "b": 10.227, "c": 5.291}, "sites": [["Co", "8d", 0.0866, 0.0666, 0.2422], ["Te", "4c", 0.3013, 0.25, 0.6817], ["O", "4c", 0.1467, 0.25, 0.3935], ["O", "8d", 0.0407, 0.6166, 0.0842], ["F", "8d", 0.1619, 0.5419, 0.5752]], "relaxed_in": "r²SCAN+U (U = 2.3 eV on Co)", "starting_structure": "a measured one from the Crystallography Open Database"}, "ground_state": {"method": "r²SCAN+U", "program": "dft", "energy_above_hull_meV_per_atom": 0}, "notes_on_the_results": {"notes": ["By their coarse meshes of k-points, the list's energies can be several meV off.", "Spins are parallel out to 3.31 Å, and opposed in all of the Co–Co pairs at 3.72 Å and in all at 3.75 Å.", "This is the lowest state found from 37 collinear starts. The list's distances and energies, per Co, are from rougher runs with fewer k-points, on the structure relaxed from parallel spins. With the full k-points, and relaxed only where that promised a gain, this state lies 8.6 meV per Co below parallel spins. Relaxing this order promised next to no gain, so its structure is the one to which the parallel start relaxed. The list leaves out further states, from −6.8 up.", "The electrons with a U may settle in several states, and this is the lowest that a search found in this cell."]}}